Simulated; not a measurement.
{"molecule": "SnMe(OH)3", "what": "The cross section and rate for the ionisation of trihydroxo(methyl)tin by electrons, with its polarisability, in the gas", "formula": "CH6O3Sn", "ligands": {"Me": "methyl", "OH": "hydroxo"}, "about": "Each species is calculated as one molecule in vacuum, in its lowest form found. Molecules are chosen to fill series, and some have never been made.", "series": ["The ions of MMe(OH)3, in the gas", "The ions of Sn(OH)3X, in the gas", "The ions of SnMeX3, in the gas", "The ions of SnMe₄₋ₙ(OH)ₙ, in the gas", "The ions of SnMe(OH)ₙ, in the gas"], "method": {"structure": "The lowest form found of the neutral, a singlet, from starts that the learned potential OrbMol-v2 proposed. It was relaxed in ωB97X-D3(BJ), in PySCF.", "cross_section": "The binary-encounter-Bethe (BEB) model of Kim and Rudd (Phys. Rev. A 50, 3954), a formula with no fitted constant, on the binding and kinetic energies of Hartree–Fock orbitals from PySCF 2.15.1. Those are in def2-TZVP. The level with the largest share (89%) of the orbital that ωB97X-D3(BJ)'s ion lacks is moved to ωB97M-V's vertical ionisation energy, as is any that lies above that, and the others keep Hartree–Fock's energies, which are often too deep. The rates depend strongly on those levels, so they're rougher than the peak. It's the total over all the ions that a collision gives, but leaves out excitation followed by autoionisation. Orbitals of like energies are listed together. Atoms beyond Ne have that basis uncontracted, and SBKJC core potentials, after Huo and Kim (Chem. Phys. Lett. 319, 576). Ionisation from those cores is left out.", "on_G₀W₀'s_levels": "The same sum, on ωB97X-D3(BJ)'s orbitals in that basis, with their binding energies from PySCF's G₀W₀ (density-fitted, by analytic continuation), and with no level moved. Each estimates a band of the photoelectron spectrum, without spin–orbit coupling, though beyond about 20 eV a real band often breaks up into satellites. Levels that DFT puts deeper than 40 eV only keep DFT's energies, and are marked so. A level's make-up is Löwdin's, in the free atoms' orbitals.", "dipole_and_polarisability": "ωB97M-V without its VV10 term, in PySCF, with all electrons in x2c-TZVPPall and diffuse functions. The polarisability is the electronic part alone, from the dipole in small static fields."}, "checks_against_measurements": ["On 13 measured peak cross sections of main-group molecules (etchants, CO2 and halides of Si, Ga, Ge and Sn), BEB on Hartree–Fock's levels is off by a mean of 1.54 Å² (20.6%), and it misses the limits that were set beforehand (20% in values, 50% in their differences, and 85% of those with the right sign). Its mean signed error is -9.8%, and its largest is 3.71 Å². Its differences between related molecules are 38% off, and 10 of the 11 that are clearly not zero have the right sign. On those 13, BEB on G₀W₀'s levels is off by 22.7%, and misses the limits too. On 7 more (alcohols, oxides of nitrogen and C2H2), which are too few to judge, the two are off by 12.5% and 20.6%, or 16.1% and 19.5% with a rough value for SiMe4.", "The rates, and the cross sections away from the peak, aren't checked.", "On 240 measured photoelectron bands up to 20 eV, of 50 small closed-shell molecules with no metal (matched in order), G₀W₀ is off by a mean of 0.24 eV (1.6%) and at most 1.0 eV, which passes the limit of 3% that was set beforehand. On 58 measured first bands of closed shells, many with heavy atoms, G₀W₀ is off by a mean of 0.15 eV (1.3%) and at most 0.5 eV, which passes the limit of 3% that was set beforehand. Radicals' aren't checked.", "On 16 measured polarisabilities (of hydrides, halides, three metallocenes and OsO4), ωB97M-V is off by a mean of 0.31 Å³ (3.6%), which passes the limit of 6% that was set beforehand, as do its trends. It had no case like this one, so this counts as unchecked."], "vertical_ionisation_energy_eV": {"ωB97M-V": 10.82, "PBE0-D3(BJ)": 10.35, "r²SCAN-D4": 9.95, "B2GP-PLYP-D3(BJ)": 10.71, "CCSD(T)": 10.91}, "Hartree–Fock_orbitals_[binding_eV,kinetic_eV,electrons]": [[12.1, 41.1, 2, "moved to the ionisation energy"], [13.1, 60.4, 4], [14.0, 47.0, 2], [14.0, 54.9, 4], [15.5, 53.8, 2], [15.8, 27.1, 4], [17.8, 49.0, 4], [19.2, 38.9, 2], [26.1, 32.2, 2], [35.3, 71.5, 6], [306.0, 435.9, 2], [559.0, 794.5, 6]], "BEB_cross_section_Å²": {"12 eV": 0.111, "15 eV": 0.714, "20 eV": 2.89, "30 eV": 6.55, "50 eV": 9.91, "70 eV": 10.9, "100 eV": 11.0, "200 eV": 9.16, "500 eV": 5.57, "1000 eV": 3.42}, "its_peak": {"eV": 86, "Å²": 11.1}, "BEB_rate_coefficient_for_Maxwellian_electrons_m³_per_s": {"kT = 2 eV": {"value": 1.1e-16, "with_the_methods'_highest_and_lowest_ionisation_energies": [1.1e-16, 1.5e-16]}, "kT = 3 eV": {"value": 1.2e-15, "with_the_methods'_highest_and_lowest_ionisation_energies": [1.2e-15, 1.5e-15]}, "kT = 5 eV": {"value": 1e-14, "with_the_methods'_highest_and_lowest_ionisation_energies": [1e-14, 1.1e-14]}, "kT = 10 eV": {"value": 6.3e-14, "with_the_methods'_highest_and_lowest_ionisation_energies": [6.3e-14, 6.6e-14]}}, "on_G₀W₀'s_levels": {"G₀W₀_levels_[binding_eV,kinetic_eV,electrons,make-up]": [[11.1, 53.5, 2, "73% O 2p, 22% C 2p"], [11.5, 61.7, 4, "99% O 2p"], [12.5, 56.1, 4, "91% O 2p"], [12.8, 37.6, 2, "42% O 2p, 34% C 2p"], [14.0, 55.3, 2, "74% O 2p"], [15.0, 28.3, 4, "57% C 2p, 36% H 1s"], [16.5, 49.3, 4, "69% O 2p"], [17.9, 37.5, 2, "57% O 2p, 23% Sn 5s"], [23.2, 33.0, 2, "52% C 2s, 37% H 1s"], [30.3, 71.8, 6, "74% O 2s"], [280.0, 435.5, 2, "99% C 1s", "DFT's"], [522.5, 793.9, 6, "100% O 1s", "DFT's"]], "BEB_cross_section_Å²": {"12 eV": 0.121, "15 eV": 1.2, "20 eV": 3.91, "30 eV": 7.92, "50 eV": 11.5, "70 eV": 12.5, "100 eV": 12.5, "200 eV": 10.3, "500 eV": 6.2, "1000 eV": 3.8}, "its_peak": {"eV": 82, "Å²": 12.6}, "BEB_rate_coefficient_for_Maxwellian_electrons_m³_per_s": {"kT = 2 eV": 1.7e-16, "kT = 3 eV": 1.7e-15, "kT = 5 eV": 1.3e-14, "kT = 10 eV": 7.8e-14}, "agreement": "Its first level, at 11.12 eV, is 3% above ωB97M-V's vertical ionisation energy. Its peak is 14% above that on Hartree–Fock's levels, and its rate at kT = 3 eV is 44% above theirs."}, "in_ωB97M-V": {"dipole_moment_D": 0.46, "mean_polarisability_Å³": 9.29}, "atoms_in_ωB97X-D3(BJ)_Å": "Sn 0.000 0.000 0.000; C 0.305 -0.758 -1.936; H -0.592 -1.284 -2.260; H 0.513 0.067 -2.616; H 1.150 -1.446 -1.923; O 1.675 0.271 0.976; H 1.730 1.143 1.376; O -0.914 1.731 -0.004; H -1.666 1.750 0.595; O -1.094 -1.184 1.111; H -0.691 -1.362 1.965", "run_times": ["ωB97X-D3(BJ) relaxations of a neutral species, with its vibrations, and its single points in four functionals and with spin–orbit coupling, and its ions at that structure, its Hartree–Fock orbitals and its dipole in small fields, in PySCF (11 atoms): 610 s on 8 vCPUs (AMD EPYC).", "ωB97X-D3(BJ) single points of a neutral and its cation, with the neutral's Hartree–Fock orbitals and G0W0 levels, in PySCF (11 atoms): 60 s on 4 vCPUs (Intel Xeon)."]}